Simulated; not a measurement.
{"formula": "CsAgOsCl6", "space_group": "C2", "property": "refractive index and optical absorption", "method": {"name": "r²SCAN+rVV10 by independent particles, moved to HSE06's gap, without excitons, local fields, phonons or spin–orbit coupling", "program": "dft", "known_error": "We have no test on magnets, and in our tests on 54 other crystals with direct gaps over 1.2 eV, it missed the refractive index measured below the gap by 3% on average."}, "notes": ["Spin–orbit coupling, which is left out, may change the gap and this spectrum.", "The onsets share the error of HSE06's gap. In our one test on a magnet of a 4d or 5d metal HSE06's gap was about 2 eV wider than the measured one, and in 44 magnetic insulators of 3d metals it missed by 0.7 eV on average.", "The remaining notes are on the crystal's structure and ground state.", "Without a U, the gap in r²SCAN+rVV10 of a compound with moments on an open d shell can be several times too narrow.", "The magnetic orders were compared without spin–orbit coupling, which is strong on Os, and can change which is lowest.", "r²SCAN+rVV10 can choose the wrong magnetic order, or give one to a crystal that really has none."], "caution": "Some of these results are doubtful; see the notes after them.", "structure": {"cell": {"a": 7.003, "b": 10.964, "c": 7.388, "beta": 92.65}, "sites": [["Cs", "2a", 0, 0, 0], ["Ag", "2b", 0, 0.6971, 0.5], ["Os", "2b", 0, 0.3334, 0.5], ["Cl", "4c", 0.1516, 0.4866, 0.6701], ["Cl", "4c", 0.1681, 0.1877, 0.6734], ["Cl", "4c", 0.2466, 0.3258, 0.294]], "relaxed_in": "r²SCAN+rVV10", "starting_structure": "a calculated one from the Alexandria database"}, "values": {"refractive_index_at_long_wavelengths": 1.89, "electronic_permittivity": 3.59, "refractive_index_at_589_nm": 2.14, "refractive_index_at_589_nm_by_polarisation": {"at 5° from c": 1.85, "nearly perpendicular to the bc plane": 2.07, "along b": 2.46}, "birefringence_at_long_wavelengths": 0.132, "birefringence_at_589_nm": 0.61, "abbe_number": null, "onset_of_direct_absorption_at_1_per_μm_eV": 1.59, "onset_above_band_gap_eV": 0.01, "onset_of_direct_absorption_at_10_per_μm_eV": 2.33, "direct_absorption_at_589_nm_per_μm": 1.2, "efficiency_of_an_ideal_solar_cell_0.5_μm_thick_by_direct_absorption_percent": 20.6}, "ground_state": {"method": "r²SCAN+rVV10", "program": "dft", "energy_above_hull_meV_per_atom": 81, "magnetic_order": "antiferromagnetic"}, "notes_on_the_results": {"notes": ["Every transition is moved up by 1.13 eV, which makes the least direct gap 1.58 eV, as in HSE06. That is also its band gap.", "The transition across r²SCAN+rVV10's least direct gap is forbidden or nearly so: its Kane energy 2|p|²/m is under 0.01 eV. No transition at that point up to 3.0 eV higher has a mean Kane energy of 1 eV.", "Some polarisation reaches 1 per μm at 1.58 eV, and each has done so by 2.04 eV. But they don't all reach it at once until 2.35 eV.", "Up to 9 eV, the mean ε₂, smoothed by 0.1 eV, has 5 peaks, of which the lowest in energy and the most prominent are 2.4 at 2.4 eV, 1.6 at 4.4 eV, 3.1 at 6.6 eV and 5.0 at 8.2 eV.", "Light of 589 nm lies above the direct gap, so the index there is the real part of a complex one, which we haven't tested and which can change fast with the wavelength. The mean index doesn't rise from 656 nm to 486, where it is 2.03 and 1.70, so it has no Abbe number.", "Sunlight (AM1.5G) offers 26.2 mA/cm² above the band gap of 1.58 eV, of which a film 500 nm thick on a mirror, with no reflection at its front, absorbs 17.6. With only the radiative loss of a perfect absorber with that gap, a film's efficiency would be 20.6%. That is as uncertain as the absorption near the edge.", "The shift exceeds the gap that it corrects, so the strength of the absorption near the edge is uncertain. Where that absorption is strong, the index is uncertain too, even at long wavelengths. In a magnet one shift for all transitions is crude, and those within an ion's own shell, which colour many such crystals, are missing. If p, d or f levels of Os form a band edge, spin–orbit coupling mixes them, which can brighten a weak or forbidden transition, though not one that parity forbids, and can shrink the spread between polarisations.", "The remaining notes are on the crystal's structure and ground state.", "The crystal's relaxation began in space group P312 with 9 atoms in the primitive cell, and didn't keep that symmetry.", "The pattern of the opposed spins is in doubt, since the order that was lowest in rougher runs seems to lack a change of structure by which the ground state gained.", "Against the structure on which the magnetic orders were first compared, the lowest one's relaxation strains the crystal by up to 5.7% and shifts atoms by up to 0.31 Å."]}, "run_times": {"this_property": ["HSE06 single point with band energies (36 atoms, 9 k-points, bands at 5 k-points, spin-polarised): 3.6 min on 32 vCPUs (Intel Xeon).", "r²SCAN+rVV10 single point with independent-particle optics (36 atoms, 48 k-points, 388 bands, k·p interpolation between the k-points, spin-polarised): 10 min on 16 vCPUs (Intel Xeon).", "r²SCAN+rVV10 single point with independent-particle optics (36 atoms, 48 k-points, 1 k-point for the optics, 67 empty bands, spin-polarised): 2.8 min on 16 vCPUs (AMD EPYC).", "Together these used 5.4 vCPU-hours."]}}